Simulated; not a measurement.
{"formula": "LaMg2N2", "space_group": "P-3m1", "property": "plasma frequency and Fermi velocity", "method": {"name": "r²SCAN", "program": "The DFT code and BoltzTraP2 26.3.1", "known_error": "In our tests on 28 metals, its plasma frequencies missed the measured ones by 13% in the median and were mostly too high, most of all in the magnets Fe and FeSn, at 1.7 and 2.6 times the measured."}, "notes": ["BoltzTraP2 interpolated the bands from 870 irreducible k-points. The sums over the Fermi surface are at 300 K, without spin–orbit coupling. The plasma frequency is Drude's, unscreened. All electrons are taken to have one mean free path λ, which isn't calculated. Correlations that make electrons heavier are left out."], "structure": {"cell": {"a": 3.561, "c": 6.49}, "sites": [["La", "1a", 0, 0, 0], ["Mg", "2d", "1/3", "2/3", 0.3687], ["N", "2d", "1/3", "2/3", 0.7134]], "relaxed_in": "r²SCAN", "starting_structure": "a calculated one from the Open Quantum Materials Database"}, "values": {"plasma_frequency_eV": 4.04, "rms_fermi_velocity_1e5_m_per_s": 5.92, "resistivity_times_mean_free_path_1e-16_ohm_m2": 18.1, "lowest_plasma_frequency_eV": 0.45, "highest_plasma_frequency_eV": 4.94, "resistivity_times_mean_free_path_along_best_axis_1e-16_ohm_m2": 12.1, "resistivity_times_mean_free_path_along_worst_axis_1e-16_ohm_m2": 821}, "ground_state": {"method": "r²SCAN", "program": "dft", "energy_above_hull_meV_per_atom": 149, "magnetic_order": "none"}, "notes_on_the_results": {"notes": ["The plasma frequency is 4.94 eV in the ab plane and 0.45 along c, with a root mean square of 4.04. On their own k-mesh, these sums have 0.25 states per eV and atom at the Fermi level.", "The resistivity times λ is 12.1 × 10⁻¹⁶ Ω m² in the ab plane and 821 along c, with a harmonic mean of 18.1."]}, "run_times": {"this_property": ["r²SCAN single point with band energies, 4 runs (5 atoms, 726 k-points): from 5 s (bands at 126 k-points) to 26 s (bands at 320 k-points) on 4 vCPUs, summing to 42 s.", "r²SCAN single point with band energies (5 atoms, 726 k-points, bands at 870 k-points): 7 s on 16 vCPUs (Intel Xeon).", "BoltzTraP2, band interpolation and Boltzmann transport, 3 runs (5 atoms, 1 band): from 4 s (126 irreducible k-points) to 6 s (870 irreducible k-points) on 4 vCPUs (AMD EPYC), summing to 14 s.", "Together these used 5.6 vCPU-minutes."]}}